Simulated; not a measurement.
{"formula": "Mn6RuIr", "space_group": "P4/m", "property": "optical response and colour of a metal", "method": {"name": "r²SCAN", "program": "dft", "known_error": "In our tests on 21 metals, its reflectance near 633 nm missed the measured one by 4 percentage points in the median, but by 19 to 28 in copper, TiN and AuAl₂, and in an earlier test by 38 in VN."}, "notes": ["The spectrum is that of independent particles, without local fields or spin–orbit coupling. The free electrons' damping isn't calculated, but taken as 0.1 eV. The transitions between bands are smeared by 0.1 eV, and their lifetimes, which would smooth peaks and dips, are left out.", "A reflectance is a flat surface's at normal incidence, and the colour is that of its mirror reflection in daylight. They and ε are means over polarisations. The film is free-standing and has that mean ε, and the sunlight is AM1.5G. The sphere is far smaller than the wavelength, and a value for a range is a mean over photon energy.", "These are the figures of the magnetic order that is given, and can change much with that order. The plasma energy and colour can be far off if the moments are false.", "The lowest plasmon is taken as the first energy at which ε₁ rises through zero with an ε₂ under 2, or under 5 if that zero is sharp. The strongest peak of energy loss can lie far higher. Over 8 eV ε₁ often grazes zero, so the plasmon can be many eV wide, and another zero could have counted. Its energy hasn't been tested against measurement.", "The remaining notes are on the crystal's structure and ground state.", "A non-collinear magnetic order, of which none was calculated, may be lower.", "r²SCAN can give a metal moments that are too large, or that the real one lacks, and can choose the wrong order.", "r²SCAN's large moments on Mn made several metals' volumes over 5% too large in our tests."], "caution": "The crystal's structure or ground state is in some doubt; see the notes after the results.", "structure": {"cell": {"a": 5.333, "c": 3.888}, "sites": [["Mn", "2e", 0, 0.5, 0], ["Mn", "4k", 0.2318, 0.2676, 0.5], ["Ru", "1a", 0, 0, 0], ["Ir", "1c", 0.5, 0.5, 0]], "relaxed_in": "r²SCAN", "starting_structure": "a calculated one from the Alexandria database"}, "values": {"unscreened_plasma_energy_of_free_electrons_eV": 3.47, "least_unscreened_plasma_energy_over_polarisations_eV": 3.38, "polarisation_of_plasmon_and_onset": "none, as they are those of the mean ε", "lowest_plasmon_eV": 10.76, "interband_onset_eV": null, "reflectance_percent": {"450 nm": 55, "550 nm": 58, "633 nm": 57, "650 nm": 57}, "permittivity_at_633_nm": {"ε1": 6.5, "ε2": 31}, "interband_ε2": {"0.5 eV": 59, "0.75 eV": 52, "1 eV": 38, "1.25 eV": 30, "1.5 eV": 26, "2 eV": 31, "3 eV": 22, "5 eV": 9.0}, "colour_CIELAB": {"L*": 81, "a*": 0, "b*": 2, "C*": 2}, "sunlight_absorbed_by_an_opaque_piece_percent": 41, "daylight_through_a_10_nm_film_percent": 16, "width_of_hyperbolic_range_eV": 0.0, "absorption_of_a_small_sphere_in_water_um2_per_um3": {"400 to 700 nm": 10, "700 to 1350 nm": 4.3}, "mean_interband_ε2_from_800_to_2500_nm": 40}, "ground_state": {"method": "r²SCAN", "program": "dft", "energy_above_hull_meV_per_atom": 5, "magnetic_order": "antiferromagnetic", "kind_of_order_is_decided_in_this_method": false}, "notes_on_the_results": {"notes": ["The free electrons' plasma energy is 3.47 eV (3.4 across c and 3.6 along c). The mean ε₁ first rises through zero at 0.59 eV, but with an ε₂ of 62 that is too damped to count as a plasmon. The lowest zero that is sharp, or has little loss, is the plasmon at 10.76 eV.", "The mean ε₂ of the transitions between bands is already over 1 at 0.3 eV, the lowest energy that is looked at, so no onset is given. A clear window, in which it stays under 1 just above the plasmon, is looked for only where the plasmon lies under 5 eV.", "At 633 nm, depending on the polarisation, it reflects 55% across c and 62% along c, a contrast of 7 points.", "The absorption of a small sphere of it in water has no strong, clear peak between 0.5 and 5 eV, but rises to 56 μm² per μm³ by 5 eV. The sphere's plasmon needs ε₁ near −3.5 and a small ε₂.", "From 2.04 eV to 2.49 eV, ε₁ is negative for one polarisation and positive for another, and that is the widest of several such stretches. But to count as hyperbolic it has to be larger in size than ε₂ in both, and no such range is 0.05 eV wide. Within that stretch it comes nearest at 2.14 eV, where ε is 3.6 + 28i across c and −3.9 + 31i along c.", "The remaining notes are on the crystal's structure and ground state.", "The crystal's relaxation began in space group P4/mmm with 8 atoms in the primitive cell, and didn't keep that symmetry.", "The magnetic order is undecided, since the lowest states are too close to rank with confidence."]}, "run_times": {"this_property": ["r²SCAN single point with independent-particle optics (8 atoms, 784 k-points, 392-point k-mesh for the optics, 138 bands, k·p interpolation between the k-points, spin-polarised): 59 s on 16 vCPUs (AMD EPYC)."]}}